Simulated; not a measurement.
{"formula": "GaAlSe2", "space_group": "I4/mcm", "property": "relaxed structure and formation energy", "method": {"name": "r²SCAN", "program": "dft", "known_error": "On compounds other than oxides and halides in our tests, it missed measured formation enthalpies by 0.06 eV per atom and volumes by 1.6% on average. Its competing phases and elements may have used one too. Put on one zero, their energies agreed within 0.13 meV per atom in nine of ten, but about one magnetic run in fifty ended in another state."}, "notes": ["A learned potential took the relaxation's first steps, and DFT finished it. No distortion of lower symmetry was looked for, except any that an order of spins or orbitals brings, so the crystal may be unstable against one.", "The hull is built from a list of measured and predicted phases of these elements, in the same method. Most of those were relaxed by a learned potential and then loosely by DFT, which in a few left the potential's cell as it was.", "The formation energy is relative to α-Ga, fcc Al and trigonal Se.", "Our list of phases has no other structure of this formula, so none was compared."], "caution": "Some of these results are doubtful; see the notes after them.", "values": {"formation_energy_eV_per_atom": -0.675, "energy_above_hull_meV_per_atom": 127, "cohesive_energy_eV_per_atom": 3.55, "band_gap_eV": 0.32, "gap_is_direct": false, "least_direct_gap_eV": 0.41, "density_g_per_cm3": 4.43, "volume_Å3_per_atom": 23.86, "magnetic_order": "none", "dimensions_of_bonding": 3, "is_polar": false, "nearest_neighbours_Å": {"Al–Se": 2.4, "Ga–Ga": 3.1}, "neighbours": {"Ga": "2 Ga at 3.10 Å and 8 Se at 3.31 Å", "Al": "4 Se at 2.40 Å [AlSe₄ tetrahedron, angles 100 to 115°]", "Se": "2 Al at 2.40 Å (80° apart) and 4 Ga at 3.31 Å"}, "shortest_distances_of_other_pairs_Å": {"Al–Al": 3.1, "Ga–Al": 3.93}, "lowest_mixture_of_other_formulas": [{"formula": "Al2Se3", "space_group": "Cc", "share_of_atoms": 0.625, "formation_energy_eV_per_atom": -1.006, "structure_is_from": "the Materials Project"}, {"formula": "GaSe", "space_group": "P6_3/mmc", "share_of_atoms": 0.25, "formation_energy_eV_per_atom": -0.693, "structure_is_from": "the Materials Project"}, {"formula": "Ga", "share_of_atoms": 0.125}], "energy_above_that_mixture_meV_per_atom": 127}, "structure": {"cell": {"a": 7.851, "c": 6.193}, "sites": [["Ga", "4a", 0, 0, 0.25], ["Al", "4b", 0, 0.5, 0.25], ["Se", "8h", 0.1656, 0.6656, 0]], "relaxed_in": "r²SCAN", "before_relaxation": {"source": "a calculated one from the Alexandria database", "space_group": "I4/mcm", "cell": {"a": 7.862, "c": 6.238}, "sites": [["Ga", "4a", 0, 0, 0.25], ["Al", "4b", 0, 0.5, 0.25], ["Se", "8h", 0.1672, 0.6672, 0]]}}, "notes_on_the_results": {"notes": ["With a gap as narrow as this crystal's, r²SCAN can put the wrong valley lowest, as it does in Ge.", "Through its 8 Se, Ga shares faces with 2 Ga, edges with 4 Ga and 4 Al, and corners with 8 Ga and 8 Al. Through its 4 Se, Al shares edges with 4 Ga and 2 Al, and corners with 8 Ga.", "The relaxed crystal is itself among the listed phases, one built by analogy with a form of TlAlSe₂.", "No moments survive from a start with parallel spins.", "The band gap is indirect, from a point near k = (0, 0, 0.66) to the zone-boundary point k = (1, 0, 0). The least direct gap lies at the zone-boundary point k = (1, 0, 0). Here k is in the reciprocal axes of the conventional cell.", "In r²SCAN, a gap as narrow as this crystal's is often half the real one, or less."]}, "run_times": {"relaxation_and_ground_state": ["The learned potential PET-MAD, first guess at the structure, which DFT may not use (8 atoms): 13 s on 4 vCPUs (AMD EPYC).", "r²SCAN single point, 3 runs (8 atoms): from 6 s (4×4×4 k-mesh, light settings) to 8 s (4×4×4 k-mesh, spin-polarised, light settings) on 4 vCPUs (AMD EPYC), summing to 22 s.", "r²SCAN relaxation, 2 runs (8 atoms): 13 s (96 k-points, 6 steps) and 17 s (192 k-points, 5 steps) on 4 vCPUs (AMD EPYC).", "r²SCAN single point with band energies, 3 runs (8 atoms, 5×5×5 k-mesh): from 8 s (bands at 9 k-points) to 20 s (bands at 96 k-points) on 4 vCPUs (AMD EPYC), summing to 37 s.", "Together these used 6.8 vCPU-minutes."]}}